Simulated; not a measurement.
{"formula": "Zn3GaAlSe6", "space_group": "R3", "property": "lattice thermal conductivity", "of": {"temperature_K": 600}, "method": {"name": "the phonons' Boltzmann equation with three-phonon, four-phonon and isotope scattering, and wave-like tunnelling between branches, on forces from r²SCAN", "program": "The DFT code, phono3py 4.13 and FourPhonon 1.3, with our own scripts for the force constants", "known_error": "In our test of r²SCAN near 300 K on 44 crystals that are bonded in three dimensions, it lay typically 13% above single crystals' measured values and 50% above polycrystals', and one in ten was off by a factor of 2."}, "notes": ["Ga and Al are ordered here on sites with like surroundings, over which a real sample may mix them at random. The conductivity is the ordered model's. Scattering by disorder is left out, so the disordered alloy's may be several times lower, above all where it mixes unlike masses.", "The conductivity is a mean over directions, for the perfect lattice as it is at 0 K, whether or not that survives to this temperature.", "The force constants were fitted to the forces in 128 randomly displaced supercells, with Born charges found by perturbation theory with r²SCAN.", "The strongest bonds set the cubic forces' share, which says little of a loosely held atom.", "The carriers' medians are weighted by the heat that each mode carries, and that of the free path needn't be the product of the other two. These medians follow whichever modes still carry the heat, so more scattering can raise them.", "Branches are counted from the lowest at each wavevector.", "The phonons' mesh has 729 wavevectors, and a listed mode's share of the heat is that of all its equivalent wavevectors together. The modes nearest Γ also stand for the longer waves that the mesh misses, so their shares, and those of the lowest frequencies, depend on the mesh. The four-phonon rates are sampled at random, so the lifetime and share of a mode that is scattered mostly that way can be far off.", "Tunnelling between branches is in the conductivity, and is left out of the shares of the heat and of the medians.", "An element's sites are numbered in the order in which the structure lists them.", "Wavevectors q are in the reciprocal axes of the conventional cell.", "The remaining notes are on the crystal's structure and ground state.", "The gap in r²SCAN is typically 20 to 30% too narrow, by our tests."], "values": {"conductivity_W_per_m_K": 3.0, "conductivity_by_axis_W_per_m_K": {"a": 2.9, "b": 2.9, "c": 3.3}, "isotopically_pure_conductivity_W_per_m_K": 3.1, "conductivity_in_100_nm_grains_W_per_m_K": 1.8, "conductivity_by_axis_within_one_100_nm_grain_W_per_m_K": {"a": 1.7, "b": 1.7, "c": 1.9}, "frequency_below_which_heat_is_carried_in_100_nm_grains_cm-1": {"50%": 41, "90%": 73}, "percent_of_heat_by_the_lowest_three_branches_in_100_nm_grains": 85, "lattice_thermal_diffusivity_mm2_per_s": 1.8, "isochoric_heat_capacity_MJ_per_m3_K": 1.7, "heat_carriers": {"median_free_path_nm": 66, "median_speed_km_per_s": 2.1, "median_lifetime_ps": 28, "percent_of_heat_capacity_that_carries_half_the_heat": 0.55}, "frequency_below_which_heat_is_carried_cm-1": {"50%": 34, "90%": 58}, "percent_of_heat_by_frequency_cm-1": {"0 to 20": 19, "20 to 30": 24, "30 to 40": 18, "40 to 50": 18, "50 to 60": 11, "60 to 70": 3, "70 to 80": 1, "over 80": 5}, "percent_of_heat_by_branch": {"1": 33, "2": 34, "3": 25, "4": 2, "5": 1, "6": 0, "7 to 33": 6}, "modes_that_carry_the_most_heat": [{"branch": 3, "at": "q = (1/9, 0, 0)", "equivalent_wavevectors": 6, "frequency_cm-1": 24, "speed_km_per_s": 3.8, "lifetime_ps": 52, "percent_of_heat": 6.0}, {"branch": 2, "at": "q = (1/9, 0, 0)", "equivalent_wavevectors": 6, "frequency_cm-1": 14, "speed_km_per_s": 2.2, "lifetime_ps": 130, "percent_of_heat": 5.3}, {"branch": 1, "at": "q = (1/9, 0, 0)", "equivalent_wavevectors": 6, "frequency_cm-1": 14, "speed_km_per_s": 2.2, "lifetime_ps": 120, "percent_of_heat": 4.8}, {"branch": 3, "at": "q = (0, 1/9, 1/3)", "equivalent_wavevectors": 6, "frequency_cm-1": 34, "speed_km_per_s": 3.8, "lifetime_ps": 29, "percent_of_heat": 3.0}, {"branch": 3, "at": "q = (1/9, 0, 1/3)", "equivalent_wavevectors": 6, "frequency_cm-1": 34, "speed_km_per_s": 3.8, "lifetime_ps": 29, "percent_of_heat": 3.0}, {"branch": 1, "at": "q = (1/9, 0, 1/3)", "equivalent_wavevectors": 6, "frequency_cm-1": 18, "speed_km_per_s": 2.2, "lifetime_ps": 79, "percent_of_heat": 2.6}, {"branch": 1, "at": "q = (0, 1/9, 1/3)", "equivalent_wavevectors": 6, "frequency_cm-1": 19, "speed_km_per_s": 2.1, "lifetime_ps": 78, "percent_of_heat": 2.5}, {"branch": 2, "at": "q = (1/9, 0, 1/3)", "equivalent_wavevectors": 6, "frequency_cm-1": 22, "speed_km_per_s": 2.5, "lifetime_ps": 49, "percent_of_heat": 2.3}], "heat_capacity_weighted_anharmonic_linewidth_percent_of_frequency": 3.2, "that_linewidth_without_four_phonon_scattering_percent": 2.1, "cubic_forces_at_classical_thermal_displacements_percent_of_harmonic": 27, "four_phonon_percent_of_heat_carrying_phonons_scattering": 15, "tunnelling_percent_of_conductivity": 5}, "structure": {"cell": {"a": 6.867, "c": 19.354}, "sites": [["Zn", "9b", 0.0057, 0.3154, 0], ["Ga", "3a", 0, 0, 0.1647], ["Al", "3a", 0, 0, 0.5006], ["Se", "3a", 0, 0, 0.2907], ["Se", "3a", 0, 0, 0.6261], ["Se", "3a", 0, 0, 0.9478], ["Se", "9b", 0.0005, 0.3363, 0.127]], "relaxed_in": "r²SCAN", "starting_structure": "a calculated one, made by putting other elements into a structure from the Materials Project or the Crystallography Open Database and relaxing it with the learned potential PET-OMat"}, "ground_state": {"method": "r²SCAN", "program": "dft", "energy_above_hull_meV_per_atom": 22, "magnetic_order": "none"}, "notes_on_the_results": {"notes": ["The conductivity would be 18% higher without four-phonon scattering, and 1% lower in the relaxation-time approximation.", "Our own correction for the longest sound waves, which phono3py's mesh samples poorly, gives 15% of the conductivity.", "The grains' walls are taken to scatter every phonon. The conductivity in grains includes 0.16 W/(m K) of tunnelling, which was calculated again with the walls' scattering added to the modes' widths. The values by axis within one grain include tunnelling.", "Tunnelling isn't calculated again for the mean values without four-phonon scattering and with one isotope of each element, but is held at 0.16 W/(m K).", "By the fitted force constants, the lowest optical mode at Γ is 57 cm⁻¹, moving the atoms mostly perpendicular to c, with 57% of its kinetic energy on Se (37% on Se4 and 12% on Se3), 27% on Zn and 13% on Ga; and the lowest mode of the waves that double the cell, at q = (0, 0, 3/2), is 43 cm⁻¹, moving the atoms mostly perpendicular to c, with 52% of its kinetic energy on Se (20% on Se3 and 15% on Se2) and 47% on Zn. A mode can be low because its atoms are heavy, so these shares needn't show which atom is held most loosely.", "A separate calculation of its harmonic spectrum, by frozen waves, found no imaginary mode at its own wavevectors."]}, "run_times": {"this_property": ["Drawing of randomly displaced supercells: 2 s on 4 vCPUs (AMD EPYC).", "r²SCAN single point, 118 runs: from 8 s (33 atoms, 12 k-points) to 30 s (55 atoms, 9 k-points) on 16 vCPUs (AMD EPYC), summing to 32 min.", "r²SCAN single point, 14 runs (33 atoms, 9 k-points): 23 to 32 s each on 4 vCPUs (AMD EPYC), summing to 6.4 min.", "r²SCAN DFPT permittivity and Born charges with their ground state (11 atoms, 4×4×4 k-mesh, further k-points of its own for the field's response): 50 s on 16 vCPUs (AMD EPYC).", "phono3py and FourPhonon, phonon Boltzmann transport with three-phonon scattering and randomly sampled four-phonon processes, after a fit of force constants to given forces (11 atoms, 729 three-phonon q-points): 4.2 min on 16 vCPUs (AMD EPYC).", "Together these used 10 vCPU-hours."]}}